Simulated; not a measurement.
{"film": "amorphous In–Ga oxide (In:Ga = 1:2)", "defect": "one added H", "method": "Plane-wave PAW DFT in VASP 6.6.1, with the potentials In_d, Ga_d_GW, Zn, O and H, at 450 eV, in a periodic amorphous cell of about 72 metal atoms, made self-consistent at the one k-point (¼, ¼, ¼). Each run begins with a rough one in PBEsol, which in a charged cell gives a BRMIX warning, as it starts from neutral atoms. Every run is a single point at a structure that r²SCAN relaxed in our DFT code, in a cell that a learned potential had quenched. A defect's structure is a minimum from a search about one site. It needn't be the lowest there, nor its charge the stable one. The cell has one defect for about 100 O, and a uniform background cancels any charge. Its O are matched to the perfect film's by the least movement, which also names any vacant site, and a distance from the defect is from the nearest of that site and its H. r²SCAN and LAK are meta-GGAs, and HSE06 is a screened hybrid. A quadrupole coupling, as NMR sees it, is C_Q = eQV_zz/h, where V_zz is the largest principal value in size of the electric field gradient at the nucleus, with the atoms at rest and no spin. η is that tensor's asymmetry, from 0 to 1, and near 1 the sign of C_Q means little. Q is 2.85783 for ²H, −25.58 for ¹⁷O, 772 for ¹¹⁵In, 107 for ⁷¹Ga and 122 for ⁶⁷Zn, in mb (Pyykkö, Mol. Phys. 116, 1328, 2018), the last good to 8%. The cores are frozen, so their polarisation is left out. The atoms described are any H, any hydroxyl's O, the nearest metal to any H on metal and, where electrons are trapped, the nearby metal or pair of metals whose spheres gain most s electrons in r²SCAN. Beside an H, those must also match the metals that hold the electrons in our DFT code. If that leaves no O or no metal, the most changed one is added, which is that within 4 Å whose 1s level the defect moves most, up or down. In, Ga and Zn count as bonded to O within 2.65, 2.35 and 2.5 Å, and to H within 2.45, 2.2 and 2.25, and H to O within 1.3.", "film's_making": "The film is modelled by 8 cubic, periodic and stoichiometric cells of 180 atoms, with no surface and no hydrogen of their own. A learned potential cooled each from a melt, at 10 K/ps from 1,900 to 700 K, at no pressure. r²SCAN relaxed the cells to zero pressure, though a cube keeps a shear stress of about 1 GPa, and aged them: it put a vacancy (neutral, and +2) or a proton at each O, or a hydride beside each metal atom, relaxed, undid that and relaxed again, and kept any form that was over 0.04 eV lower with no O–O or metal–metal bond. A wider search can still find lower ones. A sputtered or ALD film isn't made so, and its structure may differ.", "known_errors": "Against PySCF's r²SCAN with all electrons in 11 small molecules, the gradients at In, Ga and Zn were on average 10 to 12% too small with the usual potentials, and 2 to 4% with semicore ones, which free the next s and p shells. With either they were about 4% too small at O, and 3% too large at H. In four cells of amorphous InGaZnO₄, semicore potentials raised In's by 10%, Ga's by 9% and Zn's by 4%. No value here is corrected for that. In five defects' cells with the usual potentials, a cutoff of 600 eV or four k-points moved an element's in r²SCAN by under 1% on average. No larger cell was tried, and no second code has repeated a film.", "lab_check": "Against seven measured couplings of Zn, Ga and O in crystalline oxides and hydroxides, r²SCAN's median miss was 20%, which misses our bar of 15%, LAK's 20% and HSE06's 18%. r²SCAN's were 20 to 26% too small at three Ga, 43% at the one Zn, and up to 17% too large at three O. With semicore potentials, which we tried afterwards, its median miss was 18%. We found none at In or H, or in a film.", "series": "Quadrupole couplings: added H atoms in amorphous In–Ga oxide (In:Ga = 1:2)", "cell": {"name": "cell 4, site 100", "atoms_with_no_defect": "In24 Ga48 O108", "side_Å": 13.1, "film's_density_g/cm³": 5.82}, "charge": "−1", "hydrogen_is": "H on metal", "atoms_within_4_Å_of_the_defect_or_described_below,_by_their_numbers_in_this_cell,_xyz_in_Å": "H 180: 0.00 0.00 0.00; Ga 60: -0.67 1.44 -0.37; In 4: -0.68 -1.10 1.35; O 100: 0.70 -2.37 0.15; O 165: -2.42 0.96 -0.57; O 112: -0.06 1.74 -2.02; O 154: 2.59 0.68 0.68; O 151: 0.03 2.67 0.81; Ga 38: 1.44 -2.00 -1.49; O 146: 0.64 -0.47 2.77; O 110: -2.28 0.05 2.16; O 90: 0.86 -0.92 -2.90; Ga 67: 2.27 0.11 2.40; O 138: -2.25 -2.47 0.93; In 15: -0.81 0.32 -3.46; O 83: -2.11 -1.17 -2.71; In 21: 2.20 2.76 1.07; O 103: 3.28 -1.49 -1.33; In 8: 1.86 2.33 -2.57; Ga 39: 3.96 -0.08 -0.27; In 9: -3.68 1.15 1.04", "about_this_form": ["This form came from a search for H on metal, which usually isn't the lowest at this charge: in r²SCAN a hydroxyl beside a metal–metal bond is often lower."], "nuclei": [{"nucleus": "²H of atom 180", "is": "an H on metal", "neighbours_(and_how_many_O_each_metal_has)": "Ga at 1.63 Å (3 O), In at 1.87 Å (4 O); nearest O at 2.48 and 2.66 Å", "C_Q_MHz": {"r²SCAN": 0.075, "LAK": 0.078, "HSE06": 0.077}, "η": {"r²SCAN": 0.39, "LAK": 0.38, "HSE06": 0.39}}, {"nucleus": "¹⁷O of atom 138", "is": "the most changed O within 4 Å", "neighbours_(and_how_many_O_each_metal_has)": "Ga at 1.86 Å (4 O), Ga at 1.89 Å (5 O), In at 2.13 Å (4 O)", "from_the_defect_Å": 3.47, "in_the_perfect_film": "Ga at 1.83 Å (5 O), Ga at 1.90 Å (5 O), In at 2.10 Å (5 O)", "moved_from_there_Å": 0.13, "in_the_perfect_film_in_r²SCAN": {"C_Q_MHz": 5.91, "η": 0.23}, "C_Q_MHz": {"r²SCAN": 6.35, "LAK": 5.93, "HSE06": 6.6}, "η": {"r²SCAN": 0.14, "LAK": 0.12, "HSE06": 0.15}}, {"nucleus": "⁷¹Ga of atom 60", "is": "the nearest metal to an H on metal", "neighbours": "O at 1.79, 1.82 and 1.84 Å; H at 1.63 Å; nearest metal In at 3.06 Å", "from_the_defect_Å": 1.63, "in_the_perfect_film": "O at 1.76, 1.80, 1.84 and 1.95 Å; nearest metal In at 2.87 Å", "moved_from_there_Å": 0.55, "in_the_perfect_film_in_r²SCAN": {"C_Q_MHz": 23.2, "η": 0.39}, "C_Q_MHz": {"r²SCAN": 15.6, "LAK": 15.7, "HSE06": 16.6}, "η": {"r²SCAN": 0.27, "LAK": 0.27, "HSE06": 0.26}}], "other_atoms_within_4_Å": {"columns": "the atom (and its neighbours), its distance from the defect in Å, C_Q in MHz in the perfect film in r²SCAN, the same here in r²SCAN, LAK and HSE06, and η here in r²SCAN", "rows": ["In 4 (4 O and 1 H, was 5 O) 1.87 -282 213 208 226 0.76", "O 100 (In2Ga) 2.48 6.37 5.95 5.46 6.24 0.59", "O 165 (In2Ga) 2.66 4.30 3.55 3.30 3.70 0.89", "O 112 (In2Ga) 2.67 4.86 4.45 4.10 4.69 0.40", "O 154 (InGa2) 2.77 4.89 4.99 4.67 5.20 0.30", "O 151 (In2Ga) 2.79 6.12 6.13 5.72 6.36 0.38", "Ga 38 (4 O) 2.88 -17.7 -17.1 -17.1 -18.0 0.31", "O 146 (InGa) 2.88 -6.23 -5.70 -5.37 -5.97 0.59", "O 110 (In2Ga, was In2Ga2) 3.14 2.02 5.05 4.64 5.31 0.31", "O 90 (InGa2) 3.17 -3.57 -3.78 -3.60 -3.91 0.96", "Ga 67 (4 O) 3.30 22.5 -22.0 -21.9 -23.0 0.85", "In 15 (6 O) 3.57 -200 -180 -177 -189 0.67", "O 83 (In2Ga) 3.63 4.99 5.20 4.87 5.42 0.11", "In 21 (6 O) 3.69 -109 102 100 109 0.57", "O 103 (Ga3) 3.84 5.02 5.21 4.94 5.30 0.35", "In 8 (5 O) 3.93 -206 -225 -223 -239 0.89", "Ga 39 (5 O) 3.97 15.2 12.8 12.9 13.2 0.49", "In 9 (5 O, was 6 O) 3.99 97 162 160 168 0.58"]}, "run_times": ["r²SCAN ground state, with core levels and field gradients, in VASP, 2 runs (180 to 181 atoms): 738 to 841 s each on 16 vCPUs (AMD EPYC, Intel Xeon).", "LAK ground state, with core levels and field gradients, in VASP (181 atoms): 1,014 s on 16 vCPUs (AMD EPYC).", "HSE06 ground state, with core levels and field gradients, in VASP (181 atoms): 3,333 s on 16 vCPUs (Intel Xeon)."]}